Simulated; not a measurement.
{"series": "Fluorite oxides with 2 Sr on cation sites and 2 anion vacancies, in a cell of 32 formula units, as a (001) film at +2% strain", "what_changes": "the host", "about": "These values are gathered from the members' own records, and the series may have further members that aren't given here. A pair of members is compared in the methods that have both. The methods disagree on it if two put it in opposite orders, each by more than any stated margin, and it's otherwise too close to tell if one is within that margin. Signs are counted likewise. A percentage is null where the mean size is within the margin. Agreement between methods doesn't show that they're right.", "quantities": [{"quantity": "the monoclinic (P2₁/c) phase's energy over that of the polar phase in the film's named orientation, in meV per formula unit", "methods_and_checks": ["DFT, from structures that the learned potential PET-MAD proposed. Each semilocal functional has its own relaxations, and any other method is a single point on those of r²SCAN+rVV10. A film is a bulk cell, strained from its own composition's stress-free polar phase. This phase takes its lowest orientation on that plane in r²SCAN+rVV10, while the polar one that it's set against isn't turned. The other methods mostly keep that orientation, which needn't be their lowest. The nearest checks against measurements follow, for r²SCAN+rVV10. The tetragonal phase's energy over the monoclinic's at 0 K, against the heats of that change in hot HfO2 and ZrO2: 28% too high on 2 values (mark 30%); the change is 98% off. This missed our marks. Whether the dopants with which one lab found a high remanent polarisation (Y, La, Sr, Ba, Nd, Sm and Er) favour polar over monoclinic HfO2, at 6.25%, more than those with a low one (Al, Ga, In, Mg, Co and Ni): 42 of 42 pairs go the right way. This met our marks. The order within either group wasn't tested. Which way HfO2's phases move with more Y, Sr, Ba, Mg or Ce, against experiment: 5 of 6 go the right way. This met our marks. The wrong one is Mg's."], "members": [{"member": "Hf0.5Zr0.5O2", "r²SCAN": -52.8, "PBEsol": -53.3, "LDA": -41.9, "HSE06": -62.4}, {"member": "HfO2", "r²SCAN": -52.5, "PBEsol": -51.0, "LDA": -38.4, "HSE06": -54.4}, {"member": "ZrO2", "note": "Its own record lists a doubt. The cell that is listed as the monoclinic phase is strongly distorted, and lies 25% of the way to the tetragonal phase.", "r²SCAN": -42.5, "PBEsol": -44.7, "LDA": -33.8, "HSE06": -58.7}]}, {"quantity": "the best-oriented polar phase's energy over that of the polar phase in the film's named orientation, in meV per formula unit", "methods_and_checks": ["DFT, from structures that the learned potential PET-MAD proposed. Each semilocal functional has its own relaxations, and any other method is a single point on those of r²SCAN+rVV10. A film is a bulk cell, strained from its own composition's stress-free polar phase. This phase takes its lowest orientation on that plane in r²SCAN+rVV10, while the polar one that it's set against isn't turned. The other methods mostly keep that orientation, which needn't be their lowest. The nearest checks against measurements follow, for r²SCAN+rVV10. The tetragonal phase's energy over the monoclinic's at 0 K, against the heats of that change in hot HfO2 and ZrO2: 28% too high on 2 values (mark 30%); the change is 98% off. This missed our marks. Whether the dopants with which one lab found a high remanent polarisation (Y, La, Sr, Ba, Nd, Sm and Er) favour polar over monoclinic HfO2, at 6.25%, more than those with a low one (Al, Ga, In, Mg, Co and Ni): 42 of 42 pairs go the right way. This met our marks. The order within either group wasn't tested. Which way HfO2's phases move with more Y, Sr, Ba, Mg or Ce, against experiment: 5 of 6 go the right way. This met our marks. The wrong one is Mg's."], "members": [{"member": "Hf0.5Zr0.5O2", "r²SCAN+rVV10": -18.6, "r²SCAN": -17.7, "PBEsol": -17.2, "LDA": -17.8, "HSE06": -15.4}, {"member": "HfO2", "r²SCAN+rVV10": -19.1, "r²SCAN": -18.4, "PBEsol": -17.9, "LDA": -18.6, "HSE06": -12.6}, {"member": "ZrO2", "r²SCAN+rVV10": -17.8, "r²SCAN": -17.0, "PBEsol": -16.7, "LDA": -17.3, "HSE06": -17.4}], "agreement": {"margin": 2.0, "all methods": {"on_each_member's_sign": {"agree": 3, "disagree": 0}, "on_each_pair's_order": {"agree": 0, "disagree": 0, "too_close_to_tell": 3}}, "r²SCAN against r²SCAN+rVV10": {"on_each_member's_sign": {"agree": 3, "disagree": 0}, "on_each_pair's_order": {"agree": 0, "disagree": 0, "too_close_to_tell": 3}, "mean_difference": 0.8, "mean_absolute_difference_as_percent_of_the_mean_size": 4.3, "mean_absolute_difference_in_changes_between_members_as_percent_of_their_mean_size": null}, "PBEsol against r²SCAN+rVV10": {"on_each_member's_sign": {"agree": 3, "disagree": 0}, "on_each_pair's_order": {"agree": 0, "disagree": 0, "too_close_to_tell": 3}, "mean_difference": 1.23, "mean_absolute_difference_as_percent_of_the_mean_size": 6.7, "mean_absolute_difference_in_changes_between_members_as_percent_of_their_mean_size": null}, "LDA against r²SCAN+rVV10": {"on_each_member's_sign": {"agree": 3, "disagree": 0}, "on_each_pair's_order": {"agree": 0, "disagree": 0, "too_close_to_tell": 3}, "mean_difference": 0.6, "mean_absolute_difference_as_percent_of_the_mean_size": 3.2, "mean_absolute_difference_in_changes_between_members_as_percent_of_their_mean_size": null}, "HSE06 against r²SCAN+rVV10": {"on_each_member's_sign": {"agree": 3, "disagree": 0}, "on_each_pair's_order": {"agree": 0, "disagree": 0, "too_close_to_tell": 3}, "mean_difference": 3.37, "mean_absolute_difference_as_percent_of_the_mean_size": 18.2, "mean_absolute_difference_in_changes_between_members_as_percent_of_their_mean_size": null}}}, {"quantity": "the polar phase's gap, in eV", "methods_and_checks": ["DFT, from structures that the learned potential PET-MAD proposed. Each semilocal functional has its own relaxations, and any other method is a single point on those of r²SCAN+rVV10. A film is a bulk cell, strained from its own composition's stress-free polar phase. The gap counts a defect's level. The nearest checks against measurements follow. The HSE06 gap, against a film of Hf0.5Zr0.5O2: 6% too high on 1 value (mark 10%). This met our marks."], "members": [{"member": "Hf0.5Zr0.5O2", "r²SCAN+rVV10": 3.91, "r²SCAN": 3.96, "PBEsol": 3.47, "LDA": 3.43, "HSE06": 5.01}, {"member": "HfO2", "r²SCAN+rVV10": 4.0, "r²SCAN": 4.07, "PBEsol": 3.54, "LDA": 3.49, "HSE06": 5.11}, {"member": "ZrO2", "r²SCAN+rVV10": 3.85, "r²SCAN": 3.9, "PBEsol": 3.43, "LDA": 3.38, "HSE06": 4.95}], "agreement": {"margin": 0.03, "all methods": {"on_each_member's_sign": {"agree": 3, "disagree": 0}, "on_each_pair's_order": {"agree": 3, "disagree": 0}}, "r²SCAN against r²SCAN+rVV10": {"on_each_member's_sign": {"agree": 3, "disagree": 0}, "on_each_pair's_order": {"agree": 3, "disagree": 0}, "mean_difference": 0.0567, "mean_absolute_difference_as_percent_of_the_mean_size": 1.4, "mean_absolute_difference_in_changes_between_members_as_percent_of_their_mean_size": 13.3}, "PBEsol against r²SCAN+rVV10": {"on_each_member's_sign": {"agree": 3, "disagree": 0}, "on_each_pair's_order": {"agree": 3, "disagree": 0}, "mean_difference": -0.44, "mean_absolute_difference_as_percent_of_the_mean_size": 11.2, "mean_absolute_difference_in_changes_between_members_as_percent_of_their_mean_size": 26.7}, "LDA against r²SCAN+rVV10": {"on_each_member's_sign": {"agree": 3, "disagree": 0}, "on_each_pair's_order": {"agree": 3, "disagree": 0}, "mean_difference": -0.487, "mean_absolute_difference_as_percent_of_the_mean_size": 12.4, "mean_absolute_difference_in_changes_between_members_as_percent_of_their_mean_size": 26.7}, "HSE06 against r²SCAN+rVV10": {"on_each_member's_sign": {"agree": 3, "disagree": 0}, "on_each_pair's_order": {"agree": 3, "disagree": 0}, "mean_difference": 1.1, "mean_absolute_difference_in_changes_between_members_as_percent_of_their_mean_size": 6.7}}}, {"quantity": "the barrier to uniform reversal across the cation planes, in meV per formula unit", "methods_and_checks": ["DFT, from structures that the learned potential PET-MAD proposed. Each semilocal functional has its own relaxations, and any other method is a single point on those of r²SCAN+rVV10. A film is a bulk cell, strained from its own composition's stress-free polar phase. A barrier is its top over the starting state, so it leaves out the larger climb from any lower structure on the way. Barriers have no measured values. The nearest checks against measurements follow, for r²SCAN+rVV10. The steepest slope of a uniform reversal's energy against its polarisation, on the route where it's least, against the coercive fields along c of (111) HfO2 films with Ce, Y or Zr: 7.7 times as large on 5 values (mark 50%). This missed our marks. Films switch by nuclei and moving walls."], "members": [{"member": "Hf0.5Zr0.5O2", "r²SCAN+rVV10": 135.5, "r²SCAN": 149.6, "PBEsol": 135.2, "LDA": 127.9, "HSE06": 164.5}, {"member": "HfO2", "r²SCAN+rVV10": 147.1, "r²SCAN": 161.4, "PBEsol": 146.1, "LDA": 138.8, "HSE06": 174.8}, {"member": "ZrO2", "r²SCAN+rVV10": 124.6, "r²SCAN": 138.9, "PBEsol": 125.8, "LDA": 117.6, "HSE06": 156.9}], "agreement": {"margin": 2.0, "all methods": {"on_each_member's_sign": {"agree": 3, "disagree": 0}, "on_each_pair's_order": {"agree": 3, "disagree": 0}}, "r²SCAN against r²SCAN+rVV10": {"on_each_member's_sign": {"agree": 3, "disagree": 0}, "on_each_pair's_order": {"agree": 3, "disagree": 0}, "mean_difference": 14.2, "mean_absolute_difference_as_percent_of_the_mean_size": 10.5, "mean_absolute_difference_in_changes_between_members_as_percent_of_their_mean_size": 0.9}, "PBEsol against r²SCAN+rVV10": {"on_each_member's_sign": {"agree": 3, "disagree": 0}, "on_each_pair's_order": {"agree": 3, "disagree": 0}, "mean_difference": -0.0333, "mean_absolute_difference_as_percent_of_the_mean_size": 0.6, "mean_absolute_difference_in_changes_between_members_as_percent_of_their_mean_size": 9.8}, "LDA against r²SCAN+rVV10": {"on_each_member's_sign": {"agree": 3, "disagree": 0}, "on_each_pair's_order": {"agree": 3, "disagree": 0}, "mean_difference": -7.63, "mean_absolute_difference_as_percent_of_the_mean_size": 5.6, "mean_absolute_difference_in_changes_between_members_as_percent_of_their_mean_size": 5.8}, "HSE06 against r²SCAN+rVV10": {"on_each_member's_sign": {"agree": 3, "disagree": 0}, "on_each_pair's_order": {"agree": 3, "disagree": 0}, "mean_difference": 29.7, "mean_absolute_difference_as_percent_of_the_mean_size": 21.9, "mean_absolute_difference_in_changes_between_members_as_percent_of_their_mean_size": 20.4}}}, {"quantity": "the barrier on the lowest free path found, in meV per formula unit", "methods_and_checks": ["DFT, from structures that the learned potential PET-MAD proposed. Each semilocal functional has its own relaxations, and any other method is a single point on those of r²SCAN+rVV10. A film is a bulk cell, strained from its own composition's stress-free polar phase. A barrier is its top over the starting state, so it leaves out the larger climb from any lower structure on the way. On a free path the rows of atoms needn't reverse in step, so its barrier depends on the cell's size. The main method is r²SCAN+rVV10. The other methods have only the saddle that is highest in the main one. Barriers have no measured values. The nearest checks against measurements follow, for r²SCAN+rVV10. The steepest slope of a uniform reversal's energy against its polarisation, on the route where it's least, against the coercive fields along c of (111) HfO2 films with Ce, Y or Zr: 7.7 times as large on 5 values (mark 50%). This missed our marks. Films switch by nuclei and moving walls."], "members": [{"member": "Hf0.5Zr0.5O2", "note": "Not every route had a reversed state to search towards. Its own record lists a doubt. In PET-MAD the free path passes through a structure 31 meV per formula unit below both polar states. The barrier that is given counts from the start, and the climb out of that structure is larger.", "r²SCAN+rVV10": 29.5, "r²SCAN": 29.1, "PBEsol": 26.0, "LDA": 27.9, "HSE06": 28.9}, {"member": "HfO2", "note": "Not every route had a reversed state to search towards. Its own record lists a doubt. In PET-MAD the free path passes through a structure 34 meV per formula unit below both polar states. The barrier that is given counts from the start, and the climb out of that structure is larger.", "r²SCAN+rVV10": 29.7, "r²SCAN": 29.5, "PBEsol": 25.7, "LDA": 27.5, "HSE06": 29.5}, {"member": "ZrO2", "note": "Not every route had a reversed state to search towards.", "r²SCAN+rVV10": 31.7, "r²SCAN": 35.7, "PBEsol": 28.9, "LDA": 27.5, "HSE06": 39.0}], "agreement": {"margin": 2.0, "all methods": {"on_each_member's_sign": {"agree": 3, "disagree": 0}, "on_each_pair's_order": {"agree": 0, "disagree": 0, "too_close_to_tell": 3}}, "r²SCAN against r²SCAN+rVV10": {"on_each_member's_sign": {"agree": 3, "disagree": 0}, "on_each_pair's_order": {"agree": 1, "disagree": 0, "too_close_to_tell": 2}, "mean_difference": 1.13, "mean_absolute_difference_as_percent_of_the_mean_size": 5.1, "mean_absolute_difference_in_changes_between_members_as_percent_of_their_mean_size": null}, "PBEsol against r²SCAN+rVV10": {"on_each_member's_sign": {"agree": 3, "disagree": 0}, "on_each_pair's_order": {"agree": 1, "disagree": 0, "too_close_to_tell": 2}, "mean_difference": -3.43, "mean_absolute_difference_as_percent_of_the_mean_size": 11.3, "mean_absolute_difference_in_changes_between_members_as_percent_of_their_mean_size": null}, "LDA against r²SCAN+rVV10": {"on_each_member's_sign": {"agree": 3, "disagree": 0}, "on_each_pair's_order": {"agree": 0, "disagree": 0, "too_close_to_tell": 3}, "mean_difference": -2.67, "mean_absolute_difference_as_percent_of_the_mean_size": 8.8, "mean_absolute_difference_in_changes_between_members_as_percent_of_their_mean_size": null}, "HSE06 against r²SCAN+rVV10": {"on_each_member's_sign": {"agree": 3, "disagree": 0}, "on_each_pair's_order": {"agree": 1, "disagree": 0, "too_close_to_tell": 2}, "mean_difference": 2.17, "mean_absolute_difference_as_percent_of_the_mean_size": 8.9, "mean_absolute_difference_in_changes_between_members_as_percent_of_their_mean_size": null}}}, {"quantity": "the polarisation that reverses across the cation planes, in μC/cm²", "methods_and_checks": ["DFT, from structures that the learned potential PET-MAD proposed. Each semilocal functional has its own relaxations, and any other method is a single point on those of r²SCAN+rVV10. A film is a bulk cell, strained from its own composition's stress-free polar phase. The nearest checks against measurements follow, for r²SCAN+rVV10. The polarisation by the tetragonal route, against spontaneous ones inferred from Y-doped HfO2 films: 12% off on 3 values (mark 20%). This met our marks. That polarisation, against √3 times the remanent one of (111) HfO2 films with Ce, Y or Zr: 2.1 times as large on 5 values (mark 20%); the changes are 46% off; 2 of 2 go the right way. This missed our marks. A remanent value counts only the part of a film that is polar and switches."], "members": [{"member": "Hf0.5Zr0.5O2", "r²SCAN+rVV10": 65.2, "r²SCAN": 67.4, "PBEsol": 65.2, "LDA": 63.6}, {"member": "HfO2", "r²SCAN+rVV10": 66.2, "r²SCAN": 68.4, "PBEsol": 66.1, "LDA": 64.3}, {"member": "ZrO2", "r²SCAN+rVV10": 65.4, "r²SCAN": 67.6, "PBEsol": 65.4, "LDA": 63.7}], "agreement": {"margin": 0.3, "all methods": {"on_each_member's_sign": {"agree": 3, "disagree": 0}, "on_each_pair's_order": {"agree": 2, "disagree": 0, "too_close_to_tell": 1}}, "r²SCAN against r²SCAN+rVV10": {"on_each_member's_sign": {"agree": 3, "disagree": 0}, "on_each_pair's_order": {"agree": 2, "disagree": 0, "too_close_to_tell": 1}, "mean_difference": 2.2, "mean_absolute_difference_as_percent_of_the_mean_size": 3.4, "mean_absolute_difference_in_changes_between_members_as_percent_of_their_mean_size": 0.0}, "PBEsol against r²SCAN+rVV10": {"on_each_member's_sign": {"agree": 3, "disagree": 0}, "on_each_pair's_order": {"agree": 2, "disagree": 0, "too_close_to_tell": 1}, "mean_difference": -0.0333, "mean_absolute_difference_as_percent_of_the_mean_size": 0.1, "mean_absolute_difference_in_changes_between_members_as_percent_of_their_mean_size": 10.0}, "LDA against r²SCAN+rVV10": {"on_each_member's_sign": {"agree": 3, "disagree": 0}, "on_each_pair's_order": {"agree": 2, "disagree": 0, "too_close_to_tell": 1}, "mean_difference": -1.73, "mean_absolute_difference_as_percent_of_the_mean_size": 2.6, "mean_absolute_difference_in_changes_between_members_as_percent_of_their_mean_size": 30.0}}}]}